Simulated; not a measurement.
{"formula": "ZnMn3Cr8S16", "space_group": "R3m", "property": "relaxed structure and formation energy", "method": {"name": "r²SCAN", "program": "dft", "known_error": "On compounds other than oxides and halides in our tests, it missed measured formation enthalpies by 0.06 eV per atom and volumes by 1.6% on average. Its competing phases and elements may have used one too. Put on one zero, their energies agreed within 0.13 meV per atom in nine of ten, but about one magnetic run in fifty ended in another state."}, "notes": ["A learned potential took the relaxation's first steps, and DFT finished it. No distortion of lower symmetry was looked for, except any that an order of spins or orbitals brings, so the crystal may be unstable against one.", "The hull is built from a list of measured and predicted phases of these elements, in the same method. Most of those were relaxed by a learned potential and then loosely by DFT, which in a few left the potential's cell as it was.", "In our tests the cohesive energies of 22 transition metals missed by 0.4 eV per atom on average, and a compound carries its elements' errors in proportion.", "A label such as Mn1 counts that element's sites, in the structure's order.", "Our list of phases has no other structure of this formula, so none was compared.", "r²SCAN can choose the wrong magnetic order, or give one to a crystal that really has none."], "caution": "Some of these results are doubtful; see the notes after them.", "values": {"formation_energy_eV_per_atom": -1.098, "energy_above_hull_meV_per_atom": 1, "cohesive_energy_eV_per_atom": 4.18, "band_gap_eV": 1.33, "density_g_per_cm3": 3.77, "volume_Å3_per_atom": 18.26, "magnetic_order": "ferrimagnetic", "kind_of_order_is_decided_in_this_method": false, "net_moment_μB_per_formula_unit": 19.0, "dimensions_of_bonding": 3, "is_polar": true, "nearest_neighbours_Å": {"Zn–S": 2.35, "Mn–S": 2.37, "Cr–S": 2.4}, "neighbours": {"Zn": "4 S at 2.35 Å [ZnS₄ tetrahedron]", "Mn1, Mn2 and Mn3": "4 S at 2.37 to 2.38 Å [MnS₄ tetrahedron]", "Cr1, Cr2, Cr3 and Cr4": "6 S at 2.40 to 2.42 Å [CrS₆ octahedron, angles 84 to 96°]", "S1, S2, S3, S5, S6 and S8": "1 Mn at 2.37 to 2.38 Å and 3 Cr at 2.40 to 2.42 Å", "S4 and S7": "1 Zn at 2.35 Å and 3 Cr at 2.42 Å"}, "shortest_distances_of_other_pairs_Å": {"Cr–Cr": 3.54}, "lowest_mixture_of_other_formulas": [{"formula": "MnCr2S4", "space_group": "Fd-3m", "share_of_atoms": 0.75, "formation_energy_eV_per_atom": -1.108, "structure_is_from": "the Materials Project"}, {"formula": "ZnCr2S4", "space_group": "Fd-3m", "share_of_atoms": 0.25, "formation_energy_eV_per_atom": -1.072, "structure_is_from": "the Materials Project"}], "energy_above_that_mixture_meV_per_atom": 1}, "structure": {"cell": {"a": 7.123, "c": 34.903}, "sites": [["Zn", "3a", 0, 0, 0], ["Mn", "3a", 0, 0, 0.125], ["Mn", "3a", 0, 0, 0.4997], ["Mn", "3a", 0, 0, 0.6249], ["Cr", "3a", 0, 0, 0.3123], ["Cr", "3a", 0, 0, 0.8121], ["Cr", "9b", 0.167, 0.833, 0.8963], ["Cr", "9b", 0.1675, 0.8325, 0.3953], ["S", "3a", 0, 0, 0.1932], ["S", "3a", 0, 0, 0.4315], ["S", "3a", 0, 0, 0.6927], ["S", "3a", 0, 0, 0.9328], ["S", "9b", 0.1518, 0.8482, 0.2692], ["S", "9b", 0.1519, 0.8481, 0.7687], ["S", "9b", 0.1798, 0.8202, 0.0222], ["S", "9b", 0.1816, 0.8184, 0.5228]], "relaxed_in": "r²SCAN", "before_relaxation": {"source": "a guess, made by putting other elements into another crystal's structure, and relaxing or resizing it with learned potentials", "space_group": "R3m", "cell": {"a": 7.149, "c": 34.933}, "sites": [["Zn", "3a", 0, 0, 0], ["Mn", "3a", 0, 0, 0.1247], ["Mn", "3a", 0, 0, 0.4998], ["Mn", "3a", 0, 0, 0.6249], ["Cr", "3a", 0, 0, 0.3124], ["Cr", "3a", 0, 0, 0.8123], ["Cr", "9b", 0.1664, 0.8336, 0.896], ["Cr", "9b", 0.1668, 0.8332, 0.3953], ["S", "3a", 0, 0, 0.193], ["S", "3a", 0, 0, 0.4316], ["S", "3a", 0, 0, 0.6928], ["S", "3a", 0, 0, 0.9328], ["S", "9b", 0.1519, 0.8481, 0.269], ["S", "9b", 0.1519, 0.8481, 0.7687], ["S", "9b", 0.1793, 0.8207, 0.0222], ["S", "9b", 0.1814, 0.8186, 0.5226]]}}, "notes_on_the_results": {"notes": ["Through its 4 S, Zn shares corners with 12 Cr. Through its 4 S, each Mn shares corners with 12 Cr. Through its 6 S, each Cr shares edges with 6 Cr, and corners with 0 to 3 Zn and 3 to 6 Mn.", "The formation energy is relative to hcp Zn, antiferromagnetic δ-Mn (lower in r²SCAN than its usual form), antiferromagnetic bcc Cr and orthorhombic S₈.", "The relaxed crystal is itself among the listed phases, one built by analogy with a form of CuMn₃Cr₈S₁₆.", "The magnetic order is undecided, since the lowest states are too close to rank with confidence.", "The gap depends on the order: in r²SCAN and on the same k-points, another state, with opposed spins and no net moment, has a gap that is 0.24 eV wider.", "Whether the band gap is direct is left open, since the calculated cell is nearly 2 copies of a smaller one, whose bands it folds together.", "Without a U, the gap in r²SCAN of a compound with moments on an open d shell can be several times too narrow."]}, "run_times": {"relaxation_and_ground_state": ["The learned potential PET-OMat, first guess at the structure, which DFT may not use (28 atoms): 14 s on 4 vCPUs (AMD EPYC).", "r²SCAN single point, 21 runs (28 atoms, spin-polarised): from 28 s to 53 s (both of those: 25 k-points, light settings) on 4 vCPUs (AMD EPYC), summing to 13 min.", "r²SCAN single point, 50 runs (spin-polarised): from 13 s (56 atoms, 16 k-points, light settings) to 44 s (28 atoms, 98 k-points) on 16 vCPUs (AMD EPYC), summing to 16 min.", "r²SCAN relaxation, 6 runs (spin-polarised): from 19 s (28 atoms, 25 k-points, 5 steps) to 34 s (56 atoms, 16 k-points, 5 steps) on 16 vCPUs (AMD EPYC), summing to 2.6 min.", "r²SCAN single point with band energies, 2 runs (28 atoms, 98 k-points, spin-polarised): 39 s (bands at 8 k-points) and 57 s (bands at 28 k-points) on 16 vCPUs (AMD EPYC).", "Together these used 6.3 vCPU-hours."]}}